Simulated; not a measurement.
{"fragment": "Ni", "formula": "Ni", "covered_by": "O*, 12 in the cell, or 10.4 a nm²", "face": "NiSi(111)", "about": "Part of a network of reactions for the thermal atomic layer deposition of NiSi on itself. The slab was cut from the crystal at rev-vdW-DF2's lattice (a = 5.156, b = 3.364, c = 5.600 Å), and is 8.2 Å thick, with its lowest 57% of atoms held and Ni and Si outermost. In rev-vdW-DF2 it had the lowest surface energy, by only 1 to 3%, of 39 endings of 9 low-index faces that aren't polar, each in its smallest cell, at chemical potentials midway between those of the film's equilibria with its two neighbouring solids. In rev-vdW-DF2's tests of this slab with Cl, CO and an adatom, a finer k-mesh than the energies' moved an energy of adsorption by up to 0.01 eV (0.8%), a wider cell (where the site was the same) by 0.009 eV (0.7%), and more held layers by 0.03 eV (2.3%), where the percentages are of those energies' mean size.", "method": "Plane-wave PAW DFT in our DFT code. rev-vdW-DF2 made the structures and vibrations, from starts that learned potentials proposed, and r²SCAN+rVV10, optB88-vdW and RPBE are single points on those structures. optB88-vdW is close kin to rev-vdW-DF2, so their agreement shows little. RPBE has no dispersion, so it binds large fragments too weakly, to the slab and to each other. A star marks what is adsorbed. Energies are electronic, with no zero-point energy unless they say so. PET-MAD ran with D3 dispersion. The slab is Ni42Si48, with its lowest 51 atoms held, in a cell of 1.16 nm² by 22.5 Å, with a dipole correction. Its k-mesh is 2×2 shifted for structures and 3×3 shifted for energies, which are extrapolated from a Gaussian smearing of 0.2 eV. Each energy had a search for lower electronic states. rev-vdW-DF2's also tested for a magnet, and the other methods have spin only where it found one. In a bond or a structure the slab's atoms are marked (s) and the layer's (l), and z is from the slab's highest atom under the layer alone. Atoms count as bonded within 1.22 times the sum of their covalent radii plus 0.1 Å, and hollows of different stacking aren't told apart. Wavenumbers are with the slab held still, so by the reduced mass the stretch of a bond to one of its atoms is too low, by up to about half where that atom is much the lighter. The layer is held still too, so the stretch of a heavy atom's bond to one of its light atoms can be several times too low. The layer's copies are spectators, and whatever the equation names is added to them. Every structure has that same count, which stay whole on the slab but are arranged anew, and its energy is taken against the layer alone, as its own search arranged it, which needn't be the lowest way. What is added can squeeze the spectators into the rest of a small cell, which can cost more than on a wide face at this coverage. Only a metal atom that is added, bare or in a complex, may bond to spectators, and not if one of its ligands is their like. Any other bond to one counts as another species, and so as another step. Whether such a layer would form, or last at a process's temperature, isn't tested here.", "the_layer_alone_in_rev-vdW-DF2": {"copies_by_their_bonds": {"O to 2 Si": 9, "O to 2 Ni and 1 Si": 1, "O to 1 Ni and 2 Si": 1, "O to 1 Ni and 1 Si": 1}, "it_rebuilds_the_face": "It moves atoms of the slab by up to about 1.8 Å."}, "known_errors": ["Against 9 binding energies of H, O and small molecules on Ru, Rh and Ir, derived from measurements, the mean absolute error was 0.33 eV (29% of the mean size) in rev-vdW-DF2, 0.49 (43%) in r²SCAN+rVV10, 0.33 (29%) in optB88-vdW and 0.29 (25%) in RPBE. In rev-vdW-DF2, all of them were too strong. RPBE's error is mostly that of NH₃ and two alkanes, which it binds too weakly or not at all. In rev-vdW-DF2, 7 differences between them of over 0.2 eV (0.61 on average) were 25% off, and 100% had the right sign. So rev-vdW-DF2 missed our pass mark (0.2 eV and 25%, with differences under 50% off and 85% right in sign). Trends between faces are barely tested. No measured case had a halogen, a precursor or a large ligand, or was on Mo or a compound.", "That check is of clean faces. Among spectators only two values were checked, water's binding among O on Ru and CO's barrier to burning among O on Rh (with 0.44 of a layer, against the measured 0.5), and the mean absolute error was 0.18 eV (20% of the mean size) in rev-vdW-DF2, 0.33 (37%) in r²SCAN+rVV10, 0.18 (21%) in optB88-vdW and 0.27 (30%) in RPBE. These are too few for a pass.", "A lower arrangement may exist. A fragment that is no step's reactant has seldom had such a start.", "Of 161 random states and tops on covered faces, a search twice as long from another seed found one lower by over 0.1 eV for 29 (18%), by 1.12 eV at most, and only a higher one for 25. It found one for 1 of the 2 that had none.", "In 14 random cases with no spin in the narrower cells, VASP's r²SCAN+rVV10 gave the saddles' heights over their two ends within 0.008 eV of this program's on average (1.0% of their mean size), and 0.04 eV at worst."], "search": "The learned potential PET-MAD relaxed 118 starts, and then 96 changes to the lowest. Some were set aside, as one of the slab's atoms left its site (10 starts). Another learned potential relaxed the lowest again. DFT relaxed 3 of the proposed structures.", "reaction": "Ni(solid) → Ni*", "its_energy_eV": {"covered": {"rev-vdW-DF2": -1.05, "r²SCAN+rVV10": -1.01, "optB88-vdW": -0.98, "RPBE": -1.02, "range": "0.07 eV, 7% of their mean size (0.07 eV without RPBE)", "signs": "agree"}, "clean": {"rev-vdW-DF2": -0.51, "r²SCAN+rVV10": -0.51, "optB88-vdW": -0.49, "RPBE": -0.59}}, "rise_from_the_clean_face_eV": {"rev-vdW-DF2": -0.54, "r²SCAN+rVV10": -0.5, "optB88-vdW": -0.49, "RPBE": -0.44, "range": "0.10 eV, 20% of their mean size (0.05 eV without RPBE)", "signs": "agree"}, "in_rev-vdW-DF2": {"bonded": "Ni to 4 Ni and 4 Si", "bonded_on_the_clean_face": "Ni to 3 Ni and 3 Si", "bonds_to_the_slab_Å": {"Ni1–Si(s)": [2.19, 2.29, 2.34, 2.66], "Ni1–Ni(s)": [2.41, 2.6, 2.78, 2.78]}, "bader_charge_e": -0.33, "work_function_eV": {"the_layer_alone": 5.81, "with_it": 5.82}, "wavenumbers_cm-1": "152 198 232", "to_the_nearest_spectators_Å": ["Ni1–O(l) 3.33", "Ni1–O(l) 3.72", "Ni1–O(l) 3.78"], "structure_Å": "Ni1 0.00 0.00 -1.43; Si(s) 1.12 -0.51 -3.79; Ni(s) 0.41 1.64 -3.64; Si(s) -1.38 0.17 -3.13; Ni(s) 2.26 0.49 -2.10; Si(s) -1.82 1.28 -0.70; Ni(s) -0.19 2.77 -1.49; Si(s) -0.57 -2.13 -0.78; Ni(s) -2.41 -0.99 -1.30; O(l) 0.27 -2.70 0.51; O(l) -2.01 2.29 0.71; O(l) 2.63 -1.56 0.78"}, "doubts": ["Some of these results are doubtful; see the notes after them."], "notes_on_the_results": {"doubts": ["Ni*, with the layer, moves an atom of the slab by about 2.2 Å, so it doesn't simply lie on the face as that was cut.", "Ni* has an atom of Ni sunk below the slab's outer ones. Sites under a face weren't sought, so another face's or fragment's may have been missed."]}, "run_times": ["a search for a fragment's layers with the learned potential PET-MAD (111 atoms): 2,216 s on 16 vCPUs (AMD EPYC).", "anneals by molecular dynamics, and relaxations with a learned potential, and not DFT (102 atoms): 138 s on one shared H100.", "relaxations with a learned potential, and not DFT, 2 runs (102 to 103 atoms): 1 to 3 s each on one shared H100.", "rev-vdW-DF2 relaxation of a slab in our DFT code, 8 runs (102 to 103 atoms): 69 to 210 s each on 16 vCPUs (AMD EPYC, Intel Xeon).", "rev-vdW-DF2 single point on a slab in our DFT code, with a search for lower electronic states, 5 runs (102 to 103 atoms): 22 to 364 s each on 16 vCPUs (AMD EPYC, Intel Xeon).", "a search for a fragment's poses with the learned potential PET-MAD (91 atoms): 91 s on 16 vCPUs (AMD EPYC).", "a search for a fragment's poses among spectators with the learned potential PET-MAD (103 atoms): 1,809 s on 16 vCPUs (Intel Xeon).", "r²SCAN+rVV10 single point on a slab in our DFT code, with a search for lower electronic states, 3 runs (102 to 103 atoms): 195 to 352 s each on 16 vCPUs (AMD EPYC, Intel Xeon).", "optB88-vdW single point on a slab in our DFT code, with a search for lower electronic states, 3 runs (102 to 103 atoms): 62 to 89 s each on 16 vCPUs (AMD EPYC, Intel Xeon).", "RPBE single point on a slab in our DFT code, with a search for lower electronic states, 3 runs (102 to 103 atoms): 40 to 66 s each on 16 vCPUs (AMD EPYC, Intel Xeon).", "rev-vdW-DF2 force constants of an adsorbate by finite differences in our DFT code (103 atoms): 140 s on 16 vCPUs (Intel Xeon)."]}